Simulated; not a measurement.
{"formula": "K2Zn3Cl8", "space_group": "C2/m", "property": "refractive index and optical absorption", "method": {"name": "r²SCAN+rVV10 by independent particles, moved to HSE06's gap, without excitons, local fields, phonons or spin–orbit coupling", "program": "dft", "known_error": "In our tests on 54 crystals with direct gaps over 1.2 eV, it missed the refractive index measured below the gap by 3% on average, while Abbe numbers were about a quarter too high, and absorption near the edge was often only half the measured."}, "notes": ["The onsets rest on HSE06's gap, which is too narrow in such halides, and leave out excitons, which lower a real edge and so take back part of that error. In our tests on five, that gap lay from 1.5 eV under the measured edge of absorption to 0.3 above it.", "The remaining notes are on the crystal's structure and ground state.", "The gap of a halide in r²SCAN+rVV10 is typically 25 to 35% too narrow, by our tests."], "structure": {"cell": {"a": 14.797, "b": 8.75, "c": 5.922, "beta": 114.38}, "sites": [["K", "4i", 0.2706, 0, 0.6367], ["Zn", "2a", 0, 0, 0], ["Zn", "4h", 0, 0.313, 0.5], ["Cl", "4i", 0.1257, 0, 0.8884], ["Cl", "4i", 0.3961, 0, 0.2285], ["Cl", "8j", 0.0944, 0.2172, 0.3243]], "relaxed_in": "r²SCAN+rVV10", "starting_structure": "a calculated one from the Alexandria database"}, "values": {"refractive_index_at_long_wavelengths": 1.67, "electronic_permittivity": 2.8, "refractive_index_at_589_nm": 1.69, "refractive_index_at_589_nm_by_polarisation": {"at 48° from c": 1.67, "along b": 1.69, "at 23° from a": 1.73}, "birefringence_at_long_wavelengths": 0.057, "birefringence_at_589_nm": 0.061, "abbe_number": 44, "onset_of_direct_absorption_at_1_per_μm_eV": 5.78, "onset_above_band_gap_eV": 0.09, "onset_of_direct_absorption_at_10_per_μm_eV": 6.49, "direct_absorption_at_589_nm_per_μm": 0, "efficiency_of_an_ideal_solar_cell_0.5_μm_thick_by_direct_absorption_percent": 0.0}, "ground_state": {"method": "r²SCAN+rVV10", "program": "dft", "energy_above_hull_meV_per_atom": 46, "magnetic_order": "none"}, "notes_on_the_results": {"notes": ["Every transition is moved up by 0.88 eV, which makes the least direct gap 5.71 eV, as in HSE06. The band gap in HSE06 is 5.69 eV, and without phonons nothing is absorbed between the two.", "The transition across r²SCAN+rVV10's least direct gap, at Γ, is allowed: its Kane energy 2|p|²/m is 1.68 eV, as a mean over polarisations. That is summed over the 2 transitions within about 0.03 eV of the lowest.", "Some polarisation reaches 1 per μm at 5.72 eV, and at 6.16 eV all of them do, a spread of 0.43 eV. The first polarisation lies nearly perpendicular to the ab plane and the last at 6° from a, 90° apart.", "Up to 13 eV, the mean ε₂, smoothed by 0.1 eV, has peaks of 1.8 at 7.1 eV, 4.5 at 9.5 eV and 3.8 at 10.7 eV."]}, "run_times": {"this_property": ["HSE06 single point with band energies (13 atoms, 30 k-points, bands at 5 k-points): 24 s on 16 vCPUs (Intel Xeon).", "r²SCAN+rVV10 single point with independent-particle optics (13 atoms, 60 k-points, 118 bands, k·p interpolation between the k-points): 71 s on 4 vCPUs (Intel Xeon).", "r²SCAN+rVV10 single point with independent-particle optics (13 atoms, 60 k-points, 1 k-point for the optics, 36 empty bands): 51 s on 4 vCPUs (Intel Xeon).", "Together these used 15 vCPU-minutes."]}}